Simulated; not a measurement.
{"material": "amorphous Y₀.₆Al₀.₄O₁.₅ on Si", "family": "amorphous insulators on silicon, germanium and other cubic channels", "design": {"channel": "Si", "host": "Y", "guest": "Al", "share": 0.4, "nitrogen": 0}, "what": "one periodic stack of amorphous Y₀.₆Al₀.₄O₁.₅ and Si(001), with two interfaces", "formula": "Al19Y29O88Si88", "method": "A stack is periodic, with two abrupt interfaces on Si(001), and has no native oxide, interlayer, hydrogen or fixed charge. The insulator has just enough extra anions to take the electrons of the faces' cut bonds. The insulator was melted and quenched between the faces by the learned potential PET-MAD, with every mass set to 25 u, under restraints that keep the channel whole, its back bonds free of anions, the anions apart and the film unpolarised. Then r²SCAN relaxed it for up to about eight steps at one k-point, with the channel's inner planes held, and lined up the two sides by the potentials at their atoms. The insulator's edges are medians over 6 cells of the glass alone, which PET-MAD quenched and r²SCAN relaxed. They are from PBE0 with 1/ε∞ of exact exchange, in one snapshot of PET-MAD's zero-point and 300 K vibrations. The channel's edges are HSE06's at r²SCAN's lattice, with the valence edge raised as spin–orbit coupling raises r²SCAN's. The code is our DFT code, but for the channel's lattice and spin–orbit shift and the glass's ε∞, which are VASP's.", "check_against_measurements": {"summary": "This method failed its check, against internal photoemission from one group on 12 channels and photoemission from seven groups on silicon. Between channels, a change in the insulator's conduction edge over the channel's valence edge was 0.68 eV off (root mean square), where 0.5 was allowed and predicting no change gives 0.70. A change of insulator was 0.69 eV off for electrons, against 0.64, and 0.87 for holes, against 0.92. Without silica, both were about twice as far off as predicting no change. Against internal photoemission, the conduction edges of insulators other than silica lay 0.5 eV too low on silicon, on average, and 0.5 eV too high on germanium. Barriers for holes were 0.7 eV too high on average, and Al₂O₃'s and HfO₂'s on silicon 0.9 to 2.3 eV too high. Nine of the alloy channels weren't compared, SiGe among them. The channel's gap, which the barrier for electrons subtracts, is unchecked, as are the density, the permittivity and the bonds.", "properties": {}}, "caveats": ["The potential feels no long-range field, and it sets where the ions near the interface end up, and so the interface's dipole. Melting eight pairs again in r²SCAN moved their mean barriers by up to 0.7 eV, and the standard errors leave that out.", "A stack has a gap if r²SCAN gives it over 0.3 eV at its one k-point. The others are averaged in, and the mean is unsound if they are the majority.", "By our own rule, a cell is partly crystallised if its cations' strongest Bragg peak is over half a perfect crystal's. Glassy ones have 0.15 to 0.4 of it, and some lie between.", "The hybrid's gaps of these glasses can miss those of real films by about 2 eV either way. Silica's is 9.9 eV against a measured 8.9 (Afanas'ev and Stesmans, 2000)."], "against_photoemission": "This very pair wasn't compared. In the check's Y₂O₃ on Si, the insulator's conduction edge over the channel's valence edge is 0.13 eV below the median of 2 series of measurements (whose values span 0.4 eV), and the barrier for holes is 0.14 eV below the median of 2 series of measurements (whose values span 0.8 eV). This design may miss by another amount.", "this_stack": {"electron_barrier_ev": 1.616, "hole_barrier_ev": 3.472, "r2scan_gap_at_one_k_point_ev": 1.253}, "mean_of_all_stacks": {"electron_barrier_ev": 1.752, "hole_barrier_ev": 3.337, "percent_with_a_gap": 100.0}, "partly_crystallised": false, "strongest_bragg_peak_of_the_cations": 0.225, "mean_atom_of_the_channel_faces": {"bonds_to_insulator_anions": 2.0, "bonds_to_insulator_cations": 0.0, "bonds_along_the_face": 0.0, "share_with_under_four_bonds": 0.0}, "largest_force_left_ev_angstrom": 0.11, "quench_ps": 13.8, "structure_from_learned_potential": {"lattice_angstrom": [[10.88, 0.0, 0.0], [0.0, 10.88, 0.0], [0.0, 0.0, 31.55]], "sites_fractional": [["Si", 0.0057, 0.02, 0.4279], ["Si", 0.2222, 0.2338, 0.4309], ["Si", 0.0208, 0.517, 0.4345], ["Si", 0.22, 0.7332, 0.4346], ["Si", 0.5228, 0.0029, 0.4362], ["Si", 0.7178, 0.2228, 0.4356], ["Si", 0.5062, 0.527, 0.4268], ["Si", 0.733, 0.7309, 0.4296], ["Si", 0.1213, 0.3774, 0.388], ["Si", 0.375, 0.118, 0.3936], ["Si", 0.1159, 0.8713, 0.3889], ["Si", 0.3637, 0.6348, 0.3871], ["Si", 0.6171, 0.37, 0.3911], ["Si", 0.8638, 0.1309, 0.3883], ["Si", 0.6273, 0.8758, 0.3877], ["Si", 0.8776, 0.6201, 0.3898], ["Si", 0.9959, 0.2514, 0.3452], ["Si", 0.2497, 0.9971, 0.3471], ["Si", 0.9954, 0.7473, 0.3449], ["Si", 0.2488, 0.4993, 0.3447], ["Si", 0.494, 0.2457, 0.3469], ["Si", 0.75, 0.9996, 0.3444], ["Si", 0.4984, 0.7528, 0.3448], ["Si", 0.7483, 0.4945, 0.3469], ["Si", 0.125, 0.125, 0.3017], ["Si", 0.375, 0.375, 0.3017], ["Si", 0.125, 0.625, 0.3017], ["Si", 0.375, 0.875, 0.3017], ["Si", 0.625, 0.125, 0.3017], ["Si", 0.875, 0.375, 0.3017], ["Si", 0.625, 0.625, 0.3017], ["Si", 0.875, 0.875, 0.3017], ["Si", 0.0, 0.0, 0.2586], ["Si", 0.25, 0.25, 0.2586], ["Si", 0.0, 0.5, 0.2586], ["Si", 0.25, 0.75, 0.2586], ["Si", 0.5, 0.0, 0.2586], ["Si", 0.75, 0.25, 0.2586], ["Si", 0.5, 0.5, 0.2586], ["Si", 0.75, 0.75, 0.2586], ["Si", 0.125, 0.375, 0.2155], ["Si", 0.375, 0.125, 0.2155], ["Si", 0.125, 0.875, 0.2155], ["Si", 0.375, 0.625, 0.2155], ["Si", 0.625, 0.375, 0.2155], ["Si", 0.875, 0.125, 0.2155], ["Si", 0.625, 0.875, 0.2155], ["Si", 0.875, 0.625, 0.2155], ["Si", 0.0, 0.25, 0.1724], ["Si", 0.25, 0.0, 0.1724], ["Si", 0.0, 0.75, 0.1724], ["Si", 0.25, 0.5, 0.1724], ["Si", 0.5, 0.25, 0.1724], ["Si", 0.75, 0.0, 0.1724], ["Si", 0.5, 0.75, 0.1724], ["Si", 0.75, 0.5, 0.1724], ["Si", 0.125, 0.125, 0.1293], ["Si", 0.375, 0.375, 0.1293], ["Si", 0.125, 0.625, 0.1293], ["Si", 0.375, 0.875, 0.1293], ["Si", 0.625, 0.125, 0.1293], ["Si", 0.875, 0.375, 0.1293], ["Si", 0.625, 0.625, 0.1293], ["Si", 0.875, 0.875, 0.1293], ["Si", 0.0055, 0.997, 0.0848], ["Si", 0.2465, 0.2523, 0.0864], ["Si", 0.0035, 0.5, 0.0853], ["Si", 0.2478, 0.7502, 0.0839], ["Si", 0.5052, 0.9986, 0.0871], ["Si", 0.7486, 0.2494, 0.0861], ["Si", 0.5005, 0.5039, 0.0853], ["Si", 0.7477, 0.7493, 0.0858], ["Si", 0.1278, 0.3766, 0.0402], ["Si", 0.3804, 0.1284, 0.0475], ["Si", 0.1268, 0.8736, 0.0369], ["Si", 0.3775, 0.6288, 0.0405], ["Si", 0.6278, 0.3788, 0.0425], ["Si", 0.8767, 0.1242, 0.0443], ["Si", 0.6265, 0.8758, 0.0417], ["Si", 0.8742, 0.6242, 0.0434], ["Si", 0.9749, 0.2694, 0.0012], ["Si", 0.2795, 0.9978, 0.0011], ["Si", 0.971, 0.7602, 0.9965], ["Si", 0.2746, 0.4824, 0.9971], ["Si", 0.4826, 0.2689, 0.0033], ["Si", 0.7756, 0.9804, 0.0012], ["Si", 0.4777, 0.7819, 0.9974], ["Si", 0.771, 0.4837, 0.9994], ["O", 0.4123, 0.3031, 0.5519], ["O", 0.6808, 0.6514, 0.6306], ["O", 0.183, 0.4981, 0.5671], ["Y", 0.4822, 0.3774, 0.8295], ["Y", 0.4867, 0.7348, 0.6116], ["O", 0.5142, 0.7374, 0.9501], ["O", 0.9861, 0.1756, 0.8682], ["O", 0.9958, 0.0509, 0.7163], ["O", 0.3994, 0.6527, 0.8788], ["O", 0.3778, 0.8845, 0.7411], ["Y", 0.8231, 0.8982, 0.8475], ["Al", 0.3587, 0.8894, 0.5117], ["O", 0.6175, 0.6297, 0.4384], ["O", 0.1189, 0.1208, 0.4408], ["Y", 0.7925, 0.8154, 0.6293], ["Y", 0.5799, 0.9243, 0.7615], ["Y", 0.9833, 0.2536, 0.724], ["O", 0.5698, 0.094, 0.5595], ["Y", 0.6052, 0.3166, 0.7317], ["O", 0.3576, 0.1287, 0.6084], ["O", 0.9397, 0.8173, 0.7972], ["O", 0.3413, 0.8222, 0.5627], ["O", 0.2627, 0.091, 0.7812], ["O", 0.7743, 0.2762, 0.4789], ["Y", 0.4812, 0.4038, 0.6076], ["Y", 0.8464, 0.5828, 0.8979], ["Al", 0.8188, 0.5313, 0.6907], ["O", 0.5135, 0.0142, 0.9021], ["O", 0.671, 0.0036, 0.8172], ["O", 0.3321, 0.8511, 0.6508], ["Y", 0.8014, 0.2996, 0.8452], ["Y", 0.0653, 0.5772, 0.7001], ["Y", 0.5893, 0.6376, 0.5117], ["O", 0.9729, 0.8621, 0.6597], ["Y", 0.1234, 0.0883, 0.5141], ["Y", 0.3519, 0.2121, 0.9116], ["O", 0.4996, 0.5538, 0.7707], ["Y", 0.3891, 0.8435, 0.8979], ["O", 0.6709, 0.3681, 0.6068], ["O", 0.4453, 0.1935, 0.8455], ["O", 0.4081, 0.317, 0.7595], ["Al", 0.3691, 0.1633, 0.7472], ["O", 0.0143, 0.2105, 0.9551], ["O", 0.6625, 0.3493, 0.7955], ["Y", 0.4574, 0.0413, 0.6617], ["O", 0.6634, 0.737, 0.7577], ["O", 0.6265, 0.1531, 0.6534], ["Y", 0.6857, 0.5959, 0.8108], ["O", 0.1296, 0.6165, 0.4496], ["O", 0.3795, 0.3713, 0.9858], ["O", 0.8827, 0.3427, 0.558], ["O", 0.7389, 0.5166, 0.5221], ["O", 0.0666, 0.6615, 0.8651], ["O", 0.8858, 0.7171, 0.579], ["O", 0.4752, 0.5656, 0.5679], ["Al", 0.6247, 0.1122, 0.9267], ["O", 0.7456, 0.7253, 0.8611], ["O", 0.9631, 0.9859, 0.4757], ["O", 0.1297, 0.2106, 0.5669], ["Al", 0.7517, 0.1048, 0.6848], ["Al", 0.0001, 0.02, 0.6614], ["O", 0.9664, 0.8922, 0.8935], ["Y", 0.3029, 0.5049, 0.7586], ["O", 0.4397, 0.937, 0.8237], ["Al", 0.1995, 0.1592, 0.6138], ["O", 0.9215, 0.4866, 0.6466], ["O", 0.5174, 0.1045, 0.734], ["O", 0.7221, 0.5432, 0.955], ["Al", 0.6225, 0.945, 0.5697], ["O", 0.4517, 0.5109, 0.4748], ["Al", 0.0735, 0.728, 0.8112], ["O", 0.3916, 0.4063, 0.669], ["O", 0.7834, 0.9671, 0.571], ["O", 0.7339, 0.9569, 0.7084], ["O", 0.2349, 0.5423, 0.953], ["O", 0.8816, 0.678, 0.7011], ["O", 0.2008, 0.8216, 0.8069], ["O", 0.4852, 0.9215, 0.4772], ["Al", 0.5394, 0.0605, 0.8475], ["O", 0.0035, 0.3113, 0.7912], ["O", 0.1333, 0.0258, 0.6315], ["Y", 0.1686, 0.2262, 0.8281], ["Al", 0.3459, 0.7766, 0.7003], ["Y", 0.2422, 0.5211, 0.8832], ["Al", 0.0655, 0.7706, 0.9067], ["Y", 0.7853, 0.5312, 0.5903], ["O", 0.7311, 0.04, 0.9573], ["O", 0.4842, 0.6984, 0.6894], ["O", 0.1655, 0.3982, 0.7186], ["O", 0.8714, 0.1111, 0.6445], ["O", 0.2403, 0.2863, 0.4784], ["O", 0.9635, 0.4556, 0.4765], ["Y", 0.8925, 0.8516, 0.5268], ["Y", 0.898, 0.8603, 0.7299], ["O", 0.9158, 0.4559, 0.7305], ["O", 0.5875, 0.9103, 0.6242], ["O", 0.2694, 0.4253, 0.8203], ["O", 0.5269, 0.2085, 0.9578], ["O", 0.0753, 0.9218, 0.5486], ["Y", 0.5286, 0.5487, 0.9202], ["Y", 0.1749, 0.8476, 0.6002], ["O", 0.621, 0.1131, 0.4491], ["O", 0.8769, 0.8755, 0.9877], ["O", 0.2357, 0.6653, 0.7121], ["O", 0.1683, 0.328, 0.8944], ["Al", 0.0158, 0.2921, 0.9068], ["Al", 0.266, 0.3186, 0.6829], ["Y", 0.0931, 0.0366, 0.9151], ["O", 0.5926, 0.7987, 0.5508], ["O", 0.8748, 0.3776, 0.9892], ["Al", 0.5765, 0.6287, 0.7268], ["O", 0.8627, 0.5119, 0.8219], ["O", 0.6698, 0.5044, 0.7085], ["O", 0.1988, 0.8489, 0.9176], ["Al", 0.8397, 0.3985, 0.5062], ["O", 0.1483, 0.2834, 0.6458], ["O", 0.9881, 0.6941, 0.9491], ["Al", 0.3044, 0.9321, 0.791], ["Y", 0.7421, 0.1903, 0.5921], ["Y", 0.0535, 0.3845, 0.5934], ["O", 0.3086, 0.1667, 0.6955], ["O", 0.2683, 0.8, 0.4769], ["Al", 0.9696, 0.4712, 0.7841], ["O", 0.7855, 0.2252, 0.7197], ["O", 0.769, 0.7668, 0.4777], ["O", 0.2465, 0.0854, 0.9612], ["O", 0.3806, 0.8942, 0.9842], ["O", 0.6449, 0.4883, 0.8684], ["Al", 0.4159, 0.143, 0.5552], ["O", 0.3195, 0.0476, 0.5232], ["O", 0.9023, 0.3968, 0.8972], ["Y", 0.3069, 0.4396, 0.5189], ["O", 0.2321, 0.09, 0.8736], ["O", 0.4113, 0.4028, 0.8961], ["O", 0.0794, 0.5918, 0.7768], ["O", 0.681, 0.1751, 0.8797]]}, "structure_after_r2scan": {"lattice_angstrom": [[10.88, 0.0, 0.0], [0.0, 10.88, 0.0], [0.0, 0.0, 31.55]], "sites_fractional": [["Si", 0.006, 0.0203, 0.4274], ["Si", 0.2257, 0.2288, 0.4268], ["Si", 0.0282, 0.5183, 0.434], ["Si", 0.2222, 0.7396, 0.4346], ["Si", 0.5272, 0.0051, 0.4353], ["Si", 0.7201, 0.2264, 0.4359], ["Si", 0.511, 0.534, 0.4286], ["Si", 0.7397, 0.7352, 0.4296], ["Si", 0.125, 0.3787, 0.387], ["Si", 0.379, 0.1155, 0.3918], ["Si", 0.1154, 0.8719, 0.3884], ["Si", 0.3672, 0.6386, 0.3883], ["Si", 0.6172, 0.3734, 0.3923], ["Si", 0.8644, 0.133, 0.3885], ["Si", 0.6318, 0.8777, 0.3876], ["Si", 0.8812, 0.6204, 0.3903], ["Si", 0.997, 0.2523, 0.3449], ["Si", 0.2499, 0.9966, 0.3464], ["Si", 0.9964, 0.747, 0.3445], ["Si", 0.2524, 0.5028, 0.3447], ["Si", 0.4968, 0.2475, 0.3467], ["Si", 0.7521, 0.0019, 0.344], ["Si", 0.5011, 0.7544, 0.3449], ["Si", 0.7493, 0.4958, 0.3473], ["Si", 0.125, 0.125, 0.3017], ["Si", 0.375, 0.375, 0.3017], ["Si", 0.125, 0.625, 0.3017], ["Si", 0.375, 0.875, 0.3017], ["Si", 0.625, 0.125, 0.3017], ["Si", 0.875, 0.375, 0.3017], ["Si", 0.625, 0.625, 0.3017], ["Si", 0.875, 0.875, 0.3017], ["Si", 0.0, 0.0, 0.2586], ["Si", 0.25, 0.25, 0.2586], ["Si", 0.0, 0.5, 0.2586], ["Si", 0.25, 0.75, 0.2586], ["Si", 0.5, 0.0, 0.2586], ["Si", 0.75, 0.25, 0.2586], ["Si", 0.5, 0.5, 0.2586], ["Si", 0.75, 0.75, 0.2586], ["Si", 0.125, 0.375, 0.2155], ["Si", 0.375, 0.125, 0.2155], ["Si", 0.125, 0.875, 0.2155], ["Si", 0.375, 0.625, 0.2155], ["Si", 0.625, 0.375, 0.2155], ["Si", 0.875, 0.125, 0.2155], ["Si", 0.625, 0.875, 0.2155], ["Si", 0.875, 0.625, 0.2155], ["Si", 0.0, 0.25, 0.1724], ["Si", 0.25, 0.0, 0.1724], ["Si", 0.0, 0.75, 0.1724], ["Si", 0.25, 0.5, 0.1724], ["Si", 0.5, 0.25, 0.1724], ["Si", 0.75, 0.0, 0.1724], ["Si", 0.5, 0.75, 0.1724], ["Si", 0.75, 0.5, 0.1724], ["Si", 0.125, 0.125, 0.1293], ["Si", 0.375, 0.375, 0.1293], ["Si", 0.125, 0.625, 0.1293], ["Si", 0.375, 0.875, 0.1293], ["Si", 0.625, 0.125, 0.1293], ["Si", 0.875, 0.375, 0.1293], ["Si", 0.625, 0.625, 0.1293], ["Si", 0.875, 0.875, 0.1293], ["Si", 0.0057, 0.9959, 0.0849], ["Si", 0.2472, 0.2511, 0.0864], ["Si", 0.0036, 0.4984, 0.0851], ["Si", 0.2485, 0.7496, 0.084], ["Si", 0.5058, 0.9975, 0.0869], ["Si", 0.7497, 0.2485, 0.0862], ["Si", 0.501, 0.5027, 0.0854], ["Si", 0.7483, 0.7485, 0.0857], ["Si", 0.1263, 0.3725, 0.0398], ["Si", 0.3793, 0.1257, 0.0472], ["Si", 0.1257, 0.8714, 0.0368], ["Si", 0.3766, 0.6259, 0.0406], ["Si", 0.6277, 0.3765, 0.0426], ["Si", 0.8764, 0.122, 0.0443], ["Si", 0.6264, 0.8738, 0.0411], ["Si", 0.8729, 0.6213, 0.0432], ["Si", 0.9736, 0.2653, 0.0003], ["Si", 0.279, 0.9935, 0.0011], ["Si", 0.9697, 0.7578, 0.9968], ["Si", 0.2741, 0.4785, 0.9978], ["Si", 0.4826, 0.2664, 0.0035], ["Si", 0.7762, 0.9789, 0.0009], ["Si", 0.4774, 0.7774, 0.9976], ["Si", 0.7708, 0.4801, 0.999], ["O", 0.4312, 0.31, 0.547], ["O", 0.7326, 0.6393, 0.6464], ["O", 0.2076, 0.5081, 0.5628], ["Y", 0.4828, 0.3684, 0.8297], ["Y", 0.4874, 0.7475, 0.61], ["O", 0.5126, 0.7318, 0.9501], ["O", 0.9869, 0.1662, 0.8659], ["O", 0.0215, 0.065, 0.7145], ["O", 0.3962, 0.6462, 0.8794], ["O", 0.3917, 0.8761, 0.742], ["Y", 0.8316, 0.8893, 0.845], ["Al", 0.3645, 0.8926, 0.5117], ["O", 0.6241, 0.6347, 0.4389], ["O", 0.1214, 0.1194, 0.4384], ["Y", 0.8145, 0.8165, 0.6344], ["Y", 0.5922, 0.9245, 0.7616], ["Y", 0.9809, 0.2659, 0.7219], ["O", 0.5889, 0.0975, 0.5591], ["Y", 0.6018, 0.3261, 0.7288], ["O", 0.3821, 0.1461, 0.606], ["O", 0.958, 0.8187, 0.7957], ["O", 0.3474, 0.8241, 0.5629], ["O", 0.2717, 0.0802, 0.7806], ["O", 0.7804, 0.2795, 0.479], ["Y", 0.4909, 0.4001, 0.6074], ["Y", 0.8389, 0.5725, 0.8949], ["Al", 0.8215, 0.5603, 0.6873], ["O", 0.5153, 0.0113, 0.9027], ["O", 0.6819, 0.0041, 0.8174], ["O", 0.3399, 0.8624, 0.6516], ["Y", 0.8042, 0.2903, 0.8416], ["Y", 0.0755, 0.5742, 0.6965], ["Y", 0.6082, 0.6474, 0.5125], ["O", 0.0034, 0.8827, 0.6536], ["Y", 0.1348, 0.0931, 0.5121], ["Y", 0.3521, 0.2028, 0.911], ["O", 0.4962, 0.5509, 0.7674], ["Y", 0.3895, 0.8377, 0.898], ["O", 0.6789, 0.3649, 0.6085], ["O", 0.4443, 0.1854, 0.845], ["O", 0.4085, 0.31, 0.76], ["Al", 0.3744, 0.1562, 0.7464], ["O", 0.0117, 0.2046, 0.9541], ["O", 0.6611, 0.3523, 0.7949], ["Y", 0.4684, 0.0483, 0.6608], ["O", 0.6577, 0.7363, 0.7569], ["O", 0.6437, 0.1467, 0.6519], ["Y", 0.6867, 0.5841, 0.8061], ["O", 0.1354, 0.6195, 0.4494], ["O", 0.3802, 0.3694, 0.9864], ["O", 0.8926, 0.3516, 0.5586], ["O", 0.753, 0.5213, 0.5209], ["O", 0.0719, 0.6545, 0.865], ["O", 0.881, 0.7205, 0.5786], ["O", 0.5391, 0.574, 0.5778], ["Al", 0.6255, 0.1115, 0.9268], ["O", 0.7533, 0.7177, 0.8559], ["O", 0.9686, 0.9893, 0.4761], ["O", 0.1466, 0.2291, 0.5617], ["Al", 0.7654, 0.1085, 0.6855], ["Al", 0.0218, 0.0423, 0.6591], ["O", 0.9689, 0.8827, 0.8925], ["Y", 0.3002, 0.505, 0.761], ["O", 0.4537, 0.9328, 0.8234], ["Al", 0.2255, 0.1849, 0.6079], ["O", 0.9436, 0.4943, 0.6446], ["O", 0.5234, 0.0999, 0.7314], ["O", 0.7208, 0.5366, 0.9541], ["Al", 0.6399, 0.9504, 0.5729], ["O", 0.4601, 0.5225, 0.4778], ["Al", 0.0856, 0.7232, 0.8119], ["O", 0.4368, 0.3891, 0.6748], ["O", 0.7999, 0.9748, 0.5752], ["O", 0.7666, 0.9571, 0.7071], ["O", 0.2346, 0.5351, 0.9531], ["O", 0.9111, 0.6977, 0.6998], ["O", 0.2159, 0.8129, 0.8082], ["O", 0.4885, 0.9222, 0.476], ["Al", 0.5483, 0.0586, 0.8484], ["O", 0.0085, 0.3122, 0.7888], ["O", 0.1513, 0.058, 0.6279], ["Y", 0.1732, 0.217, 0.8268], ["Al", 0.355, 0.7772, 0.6995], ["Y", 0.2416, 0.5114, 0.884], ["Al", 0.067, 0.7615, 0.9073], ["Y", 0.7838, 0.5306, 0.5907], ["O", 0.7337, 0.0411, 0.9572], ["O", 0.4884, 0.6944, 0.6846], ["O", 0.1797, 0.3977, 0.7158], ["O", 0.8922, 0.1365, 0.6472], ["O", 0.2481, 0.2758, 0.475], ["O", 0.9772, 0.4539, 0.4768], ["Y", 0.8999, 0.8585, 0.5283], ["Y", 0.94, 0.877, 0.729], ["O", 0.9245, 0.4689, 0.7285], ["O", 0.6015, 0.9073, 0.6264], ["O", 0.272, 0.416, 0.8212], ["O", 0.5269, 0.2067, 0.9578], ["O", 0.0817, 0.932, 0.5494], ["Y", 0.5267, 0.5425, 0.9203], ["Y", 0.1806, 0.8701, 0.6029], ["O", 0.6222, 0.1171, 0.4496], ["O", 0.8775, 0.8742, 0.9869], ["O", 0.2432, 0.667, 0.7101], ["O", 0.1677, 0.3171, 0.8936], ["Al", 0.0139, 0.2827, 0.9049], ["Al", 0.2921, 0.3222, 0.6835], ["Y", 0.0931, 0.0284, 0.9146], ["O", 0.6016, 0.8104, 0.5511], ["O", 0.8741, 0.3739, 0.9879], ["Al", 0.5763, 0.6289, 0.7246], ["O", 0.865, 0.5044, 0.8204], ["O", 0.6864, 0.5113, 0.7149], ["O", 0.1995, 0.842, 0.9177], ["Al", 0.8502, 0.4009, 0.5058], ["O", 0.2026, 0.3208, 0.6366], ["O", 0.9883, 0.6897, 0.9499], ["Al", 0.3181, 0.9239, 0.7914], ["Y", 0.7616, 0.1945, 0.5922], ["Y", 0.0704, 0.4042, 0.5903], ["O", 0.3146, 0.1654, 0.6944], ["O", 0.265, 0.8128, 0.4767], ["Al", 0.9751, 0.4736, 0.7828], ["O", 0.7863, 0.2271, 0.7221], ["O", 0.7746, 0.7716, 0.4781], ["O", 0.2465, 0.0783, 0.9602], ["O", 0.3802, 0.8897, 0.9846], ["O", 0.6455, 0.4911, 0.8678], ["Al", 0.4374, 0.1496, 0.5522], ["O", 0.3318, 0.0514, 0.5246], ["O", 0.9003, 0.3865, 0.8943], ["Y", 0.309, 0.4292, 0.5128], ["O", 0.2328, 0.0799, 0.8728], ["O", 0.4121, 0.3945, 0.8962], ["O", 0.0923, 0.5874, 0.7781], ["O", 0.6754, 0.1745, 0.8785]]}, "definitions": "The barrier for holes is the channel's valence edge less the insulator's, and that for electrons is the insulator's conduction edge less the channel's. By our own rule, the glass's valence edge passes over one filled level for every 20 anions, which in oxides usually puts it 0.2 to 0.7 eV under the highest, and with nitrogen can put it further. Its conduction edge passes over up to as many empty levels that are spread over fewer than ten atoms.", "run_times": ["r²SCAN and HSE06 on the channel's crystal in our DFT code (8 atoms): 26 s on 16 vCPUs (Intel Xeon).", "melt, quench and vibrations of the glass with PET-MAD, 6 runs (105 atoms): 1,989 to 2,184 s each on 4 vCPUs (AMD EPYC).", "r²SCAN relaxation of the glass in our DFT code, 6 runs (105 atoms): 94 to 702 s each on 16 vCPUs (AMD EPYC, Intel Xeon).", "levels of the glass in our DFT code, once with HSE06 and twice with dielectric-dependent PBE0, 6 runs (105 atoms): 182 to 399 s each on 16 vCPUs (AMD EPYC, Intel Xeon).", "melt and quench of the insulator on the channel with PET-MAD, 10 runs (224 atoms): 549 to 5,176 s each on 16 vCPUs (AMD EPYC, Intel Xeon).", "r²SCAN relaxation of the stack in our DFT code, 10 runs (224 atoms): 84 to 418 s each on 16 vCPUs (AMD EPYC, Intel Xeon)."]}